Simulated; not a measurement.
{"formula": "C15H9Br3N2O2", "space_group": "P1", "property": "spin–orbit splittings at the band edges", "method": {"name": "r²SCAN with spin–orbit coupling", "program": "dft", "known_error": "In our tests on 11 semiconductors with no atom heavier than tellurium, r²SCAN's split-off energies were typically 5% under the measured ones (in Carrier and Wei, arXiv:cond-mat/0403409), while its gaps are usually too narrow, and its spin splittings have had only one test against measurement (Sakano et al., arXiv:1205.3005)."}, "notes": ["The bands, and so the gap, were made self-consistent with spin–orbit coupling, with no atom moved.", "Coordinates of k are in the reciprocal axes of the conventional cell.", "The remaining notes are on the crystal's structure and ground state.", "In a crystal of molecules, the gap in r²SCAN+rVV10 was typically 35 to 45% narrower than by G₀W₀ in our tests."], "structure": {"cell": {"a": 8.948, "b": 9.555, "c": 10.557, "alpha": 72.32, "beta": 73.32, "gamma": 63.63}, "sites": [["C", "1a", 0, 0, 0], ["C", "1a", 0.0007, 0.738, 0.0318], ["C", "1a", 0.0202, 0.42, 0.3601], ["C", "1a", 0.0206, 0.0589, 0.342], ["C", "1a", 0.0489, 0.3822, 0.8332], ["C", "1a", 0.0554, 0.6535, 0.3644], ["C", "1a", 0.0833, 0.8827, 0.3652], ["C", "1a", 0.1746, 0.937, 0.9795], ["C", "1a", 0.1783, 0.6717, 0.012], ["C", "1a", 0.1862, 0.324, 0.3819], ["C", "1a", 0.221, 0.5561, 0.3895], ["C", "1a", 0.2647, 0.7729, 0.9836], ["C", "1a", 0.2863, 0.3914, 0.3974], ["C", "1a", 0.2904, 0.8886, 0.5684], ["C", "1a", 0.3218, 0.627, 0.4124], ["C", "1a", 0.3277, 0.8663, 0.4368], ["C", "1a", 0.3862, 0.9409, 0.6108], ["C", "1a", 0.429, 0.4489, 0.9928], ["C", "1a", 0.4479, 0.7082, 0.9491], ["C", "1a", 0.4595, 0.9021, 0.3462], ["C", "1a", 0.5215, 0.9691, 0.5202], ["C", "1a", 0.5234, 0.2735, 0.0078], ["C", "1a", 0.562, 0.9528, 0.3851], ["C", "1a", 0.7018, 0.4757, 0.915], ["C", "1a", 0.7749, 0.464, 0.7811], ["C", "1a", 0.8053, 0.4357, 0.0078], ["C", "1a", 0.9139, 0.9002, 0.0244], ["C", "1a", 0.9487, 0.4172, 0.74], ["C", "1a", 0.9546, 0.5828, 0.3513], ["C", "1a", 0.982, 0.3886, 0.9701], ["H", "1a", 0.0081, 0.0963, 0.4339], ["H", "1a", 0.1086, 0.1023, 0.2624], ["H", "1a", 0.1573, 0.4046, 0.0391], ["H", "1a", 0.2358, 0.1967, 0.3872], ["H", "1a", 0.245, 0.0117, 0.9582], ["H", "1a", 0.3585, 0.9571, 0.7133], ["H", "1a", 0.4142, 0.3201, 0.417], ["H", "1a", 0.4343, 0.2163, 0.0343], ["H", "1a", 0.5982, 0.2277, 0.0882], ["H", "1a", 0.6102, 0.2424, 0.9146], ["H", "1a", 0.8034, 0.9243, 0.323], ["H", "1a", 0.7771, 0.9501, 0.0398], ["H", "1a", 0.8266, 0.6566, 0.3327], ["H", "1a", 0.8976, 0.1129, 0.3115], ["H", "1a", 0.9291, 0.1267, 0.9962], ["H", "1a", 0.9329, 0.6611, 0.053], ["H", "1a", 0.9416, 0.3673, 0.3481], ["H", "1a", 1.0062, 0.4072, 0.6362], ["O", "1a", 0.0756, 0.3471, 0.0638], ["O", "1a", 0.4635, 0.5551, 0.4411], ["O", "1a", 0.5375, 0.7841, 0.9154], ["O", "1a", 0.6859, 0.9866, 0.2941], ["N", "1a", 0.241, 0.7943, 0.4001], ["N", "1a", 0.2643, 0.5093, 0.0188], ["N", "1a", 0.5218, 0.5418, 0.9545], ["N", "1a", 0.9917, 0.8172, 0.3499], ["Br", "1a", 0.1086, 0.8435, 0.69], ["Br", "1a", 0.2854, 0.3156, 0.7715], ["Br", "1a", 0.5011, 0.8785, 0.1672], ["Br", "1a", 0.6392, 0.5083, 0.6546], ["Br", "1a", 0.6564, 0.0328, 0.581], ["Br", "1a", 0.7024, 0.4466, 0.1893]], "relaxed_in": "r²SCAN+rVV10", "starting_structure": "a measured one from the Crystallography Open Database"}, "values": {"r²SCAN_gap_without_the_coupling_eV": 3.21, "r²SCAN_gap_with_the_coupling_eV": 3.21, "valence_top_at": "near k = (0.5, 0.17, 0.42)", "conduction_bottom_at": "zone-boundary point k = (0, 0, 0.5)", "valence_spin_splitting_meV": 4, "valence_spin_splitting_coefficient_α_eV_Å": "under 0.05", "conduction_spin_splitting_meV": 0, "conduction_spin_splitting_coefficient_α_eV_Å": "under 0.05"}, "ground_state": {"method": "r²SCAN+rVV10", "program": "dft", "energy_above_hull_meV_per_atom": 297, "magnetic_order": "none"}, "notes_on_the_results": {"notes": ["Without the coupling, neither edge is a threefold level that lies clear of the other bands, so no split-off energy is given.", "Spins at the valence edge: the band's two branches lie 4.5 meV apart. The edge lies 0.145 Å⁻¹ from the zone-boundary point k = (0.5, 0, 0.5), where time reversal makes them meet, and under 1 meV higher than the band there. Near that point they have no splitting that is linear in k, or one with a coefficient under 0.05 eV Å. The fit gives about 0.043, which is too small to be resolved here.", "Spins at the conduction edge: the band's two branches lie within 1 meV of each other. Near the zone-boundary point k = (0, 0, 0.5) they have no splitting that is linear in k, or one with a coefficient under 0.05 eV Å. The fit gives about 0.005, which is too small to be resolved here."]}, "run_times": {"this_property": ["r²SCAN single point, 2 runs (62 atoms): 14 s (18 k-points) and 1.7 min (60 k-points) on 16 vCPUs (Intel Xeon).", "r²SCAN single point with band energies, 3 runs (62 atoms, 18 k-points): from 20 s (bands at 15 k-points) to 45 s (bands at 70 k-points) on 16 vCPUs, summing to 90 s.", "r²SCAN+SOC single point with band energies (62 atoms, 18 k-points, with a search for the band edges over many further k-points): 2.7 min on 16 vCPUs (AMD EPYC).", "Together these used 98 vCPU-minutes."]}}